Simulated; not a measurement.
{"property": "adsorption energy", "adsorbate": "Hacac", "adsorbate_name": "acetylacetone (enol)", "adsorbate_formula": "C5H8O2", "surface": "a free sheet of graphene", "series": ["Adsorption of Hacac on layered materials, changing the material"], "definition": "The energy of the slab with one adsorbate, less those of the relaxed clean slab and the free adsorbate, so that a negative one means binding. It has no zero-point, thermal or spin–orbit term.", "method": "Plane-wave PAW DFT, with a dipole correction and Gaussian smearing of 0.2 eV, extrapolated to none. r²SCAN+rVV10 relaxed the slabs at a cutoff of 570 eV with a shifted 3×3 mesh. rev-vdW-DF2 and RPBE-D3 are self-consistent single points on those structures, at 510 eV. D3 is the dftd3 library's, with zero damping for RPBE. The free adsorbate is in a box, at Γ with 0.01 eV of smearing, relaxed from a conformer that the learned potential OrbMol chose. The DFT code's cutoffs are the middle of a smooth edge, and its single points have its search for lower electronic states. The slab's runs have no spin.", "slab": "The sheet has the bulk crystal's lattice, and one atom is held so that it can't drift. Its cell has 50 C, and one adsorbate on one side, which is 0.77 per nm².", "search": "The learned potential PET-MAD with D3 and another learned potential proposed poses from 240 starts and 48 further moves. DFT took a few steps in 9 trials, and went on to relax 4. The search was for the whole molecule, and didn't look for its reactions, whose products may lie much lower. Starts were put in contact, so a barrier may lie between the gas and a structure here.", "known_errors": "Against 9 measured energies of hydrocarbons, N₂ and CO on graphite or graphene, r²SCAN+rVV10 passed our check. It missed them by 0.01 eV on average (3% of their mean), and changes between like cases by 0.02 eV (7%). The other methods' errors in the energies were 6% in rev-vdW-DF2 and 6% in RPBE-D3. In 76 adsorptions of molecules on silicon and, less often, its oxide and nitride, mostly weak ones, the mean differences from our values corrected to CCSD(T) were 8% (0.05 eV) for r²SCAN+rVV10, 10% for rev-vdW-DF2, 12% for ωB97M-V, 15% for RPBE-D3 and 17% for HSE06-D3. In 70 random cases, two searches that were at least as thorough as this one differed by over 0.05 eV in five (by up to 1.2 eV, or about 50%), and in a sixth only one of them found a minimum with the molecule whole. So a lower structure is missed in a few per cent or more. In 25 cases, 1.3 to 2 times the area moved the energy by 0.02 eV on average (1%), and 0.19 at most. In 27 cases on nine crystalline faces, a slab half as thick again moved it by 0.01 eV on average (1%) and 0.08 at most, but on rutile TiO₂(110) the thickness moved it by up to 0.3 eV (12%).", "adsorption_energy_eV": {"r²SCAN+rVV10": -0.56, "rev-vdW-DF2": -0.52, "RPBE-D3": -0.5}, "agreement": "The 3 functionals agree on the sign. They span 0.06 eV, or 11% of r²SCAN+rVV10's value.", "log10_of_the_desorption_rate_per_s": {"about": "Only an estimate, which takes the binding energy for the barrier. Its prefactor of 1e16 per second is assumed, and could be off by two or three powers of ten. Each 0.1 eV of error in the energy is about another, and r²SCAN+rVV10 mostly binds too strongly, so the true rate is probably higher, and may lie outside the range. A reaction may come first.", "150 °C": {"r²SCAN+rVV10": 9, "range_over_the_functionals": [9, 10]}, "300 °C": {"r²SCAN+rVV10": 11, "range_over_the_functionals": [11, 12]}}, "in_r²SCAN+rVV10": {"geometry": {"about": "A bond here is a distance within 0.4 Å of the sum of two covalent radii, or 0.3 Å with H.", "binding": "No atom of it is within bonding distance of the surface, and it has no ordinary hydrogen bond.", "pair_that_comes_nearest_to_a_bond_ang": {"adsorbate H to surface C": 2.81}, "height_of_its_lowest_O_over_the_outermost_C_ang": 3.07, "largest_move_in_the_slab_but_for_H_ang": {"C": 0.03}, "shortest_distance_to_its_periodic_images_ang": 6.1}, "parts_of_the_energy_eV": {"straining_the_slab": 0.0, "straining_the_adsorbate": 0.0, "between_its_periodic_images_without_the_slab": -0.01, "joining_the_two_in_those_shapes": -0.55}, "rVV10's_term_within_the_whole_eV": -0.35, "bader_charges_e": {"net_on_the_adsorbate's_atoms": -0.01}, "dipole_of_the_free_adsorbate_debye": 3.12, "work_function_clean_and_covered_eV": [4.27, 4.15], "structure": {"about": "In Å, from the slab's nearest atom, with z along the outward normal.", "cell_ang": [[12.274, 0.0, 0.0], [-6.137, 10.629, 0.0], [0.0, 0.0, 21.0]], "adsorbate": ["C -3.25 5.59 3.35", "C -2.97 4.12 3.24", "O -3.92 3.32 3.09", "C -1.62 3.65 3.35", "C -1.35 2.31 3.30", "C 0.00 1.72 3.43", "O -2.32 1.43 3.15", "H -3.21 5.88 4.40", "H -4.25 5.80 2.97", "H -2.50 6.17 2.82", "H -0.81 4.36 3.46", "H 0.77 2.49 3.43", "H 0.06 1.15 4.36", "H 0.18 1.02 2.61", "H -3.18 2.00 3.09"], "nearest_atoms_of_the_slab": ["C 0.00 0.00 0.00", "C 1.23 0.71 0.01", "C -2.46 7.09 0.01", "C -1.23 0.71 -0.01", "C 1.23 2.13 0.01", "C -3.68 6.38 0.00", "C -1.23 6.38 0.01", "C -3.68 2.13 0.00", "C -3.68 4.96 0.00", "C -1.23 2.13 -0.01", "C 0.00 2.83 0.00", "C -4.91 2.83 0.01", "C -4.91 7.09 0.01", "C -2.46 4.25 -0.01", "C -2.46 2.83 -0.01", "C -1.23 4.96 0.01", "C -4.91 4.25 0.01", "C -3.68 0.71 0.01", "C -2.46 0.00 0.00", "C 0.00 4.25 0.01", "C -6.14 6.38 0.02", "C 0.00 -1.42 0.01", "C 2.46 0.00 0.02", "C -6.14 4.96 0.02", "C -2.45 8.50 0.02", "C 2.46 2.83 0.03", "C 0.00 7.09 0.03"]}}, "orbital_levels_from_the_vacuum_eV": {"about": "An empty level within 1.2 eV of the vacuum is left out.", "r²SCAN+rVV10": {"free_adsorbate": {"highest_filled": -6.14, "lowest_empty": -2.11}}}, "runs_below": "They are those on the slab with its adsorbate, and any that ran out of memory. The references' had like inputs, and are left out with their warnings. The first steps were stopped after six on purpose, which the DFT code can call a failure.", "run_times": ["relaxations with a learned potential, and not DFT (65 atoms): 20 s on one shared H100.", "search for poses with the learned potential PET-MAD-S 1.6.0 and D3 (65 atoms): 910 s on 16 vCPUs (AMD EPYC).", "r²SCAN+rVV10 first steps from several poses in the DFT code, 3 runs (65 atoms): 119 to 480 s each on 8 vCPUs (AMD EPYC).", "r²SCAN+rVV10 relaxation, 4 runs (65 atoms): 276 to 466 s each on 8 vCPUs (AMD EPYC).", "r²SCAN+rVV10 single point (65 atoms): 84 s on 8 vCPUs (AMD EPYC).", "rev-vdW-DF2 and RPBE single points (65 atoms): 46 s on 8 vCPUs (AMD EPYC)."]}